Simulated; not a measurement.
{"material": "amorphous SiO₂/largely crystalline HfO₂ with an oxide layer of 75% Li and 25% Dy", "family": "dipole layers between amorphous silica and largely crystalline hafnia", "design": {"dopant": "Li", "codopant": "Dy", "share": 25}, "added_cations_1e14_per_cm2": {"Dy": 1.81, "Li": 5.44}, "method": "Learned potentials made this structure. NEP89 quenched the two films, and PET-MAD relaxed them, and then, with every mass set to 25 u, melted the middle of the stack at 5000 K, held it at 3200 K for 4.5 ps, cooled it to 1400 K in 9 ps and then to 100 K, and relaxed it. r²SCAN in our DFT code at 500 eV (PAW, Γ point, dipole correction) then relaxed it for up to 12 steps, towards 0.12 eV/Å. Atoms tagged 0 stayed where the potentials put them, and those tagged 2 moved as one body. The undoped stacks' and crystalline oxides' values were calculated beforehand in our DFT code, with the same PAW files. A threshold shift is the vacuum step of a blank, which is the same stack with a layer of HfO₂, less this stack's. The learned potential is poor for open 4f shells, so it melted Y in place of Dy, and only the DFT relaxation tells the two apart. There Dy is trivalent, with its 4f electrons held in the core, so their levels are left out of the gap.", "check_against_measurements": "This method missed its check: for six elements, differences between mean shifts were 0.32 V off, where 0.25 was allowed and predicting no change gives 0.44. That supports a large change's direction, and not its size. The other quantities are unchecked. Measured with Dy alone, in other stacks: about −0.25 V from a 1 nm cap, of which an unknown share reached the interface (Van Elshocht et al., Journal of Vacuum Science and Technology B 27, 209, 2009). No measured shift was compared for Li.", "limits": "There is no silicon channel, gate metal or fixed charge, and the layer was put at the interface by hand. The potentials have no explicit long-range electrostatics. PET-MAD's energies favour large dipoles more than r²SCAN's do, so it probably exaggerates differences between layers. The slab's free faces can set its gap. The melt's height is fixed by an assumed volume for each oxide, which the added thickness mostly repeats.", "note": "This is one small glass. Its step scatters from glass to glass by 0.6 to 1.2 V, depending on the layer, so only the mean of many is a prediction. A state's shares are as our DFT code divides it among the atoms, and another division would give other shares.", "caution": "Some of these results are doubtful; see the notes after them.", "zero_of_the_shifts": "The blank only adds HfO₂ to HfO₂, which should shift nothing, yet its vacuum step lies 0.26 ± 0.05 V from that of the stack with no layer, for an unknown cause. So the zero of these shifts is unsure by about that much, and those from the blank were mostly more negative than the measured ones.", "threshold_shift_of_all_cells_V": {"mean": -0.707, "standard_error": 0.075, "cells": 128, "mean_from_the_stack_with_no_layer": -0.443}, "r2SCAN": {"vacuum_step_hafnia_less_silica_eV": -1.331, "slab_gap_eV": 4.089, "highest_filled_state_shares": {"Si": 0.0, "O": 0.95, "Hf": 0.04, "Li": 0.0, "Dy": 0.0}, "lowest_empty_state_shares": {"Si": 0.0, "O": 0.43, "Hf": 0.55, "Li": 0.02, "Dy": 0.0}, "threshold_shift_V": -0.811, "largest_force_left_eV_per_angstrom": 0.329, "dopants": {"Dy": {"effective_coordination_number": 6.03, "oxygen_bond_angstrom": 2.321, "share_of_its_oxygens_on_Si": 0.82, "share_of_its_oxygens_on_Hf": 0.36}, "Li": {"effective_coordination_number": 3.18, "oxygen_bond_angstrom": 1.963, "share_of_its_oxygens_on_Si": 0.83, "share_of_its_oxygens_on_Hf": 0.39}}, "Si_O_Si_bridges": 39, "oxygens_on_one_Si": 19, "O_O_bonds": 0}, "structure_from_the_learned_potentials": {"cell_angstrom": [10.5, 10.5, 28.0], "elements": "Si Si O O O Si O Si Si O O Si O O Si O O O O O O Si O O Si Si Si Si O O O Si O O O O Si O Si O O O O O Si O O O Si O O Si O Si O O Si O O O Si O Si O O O O O Si O Si O Hf O Hf O O O O O O O O O Hf Hf Hf Hf O O O O O O O Hf Hf Hf O O O O O Hf Hf O O O O Hf O Hf O O O Hf O Hf Hf O Hf O O Hf O O O O Hf Hf Hf O Hf O O O O O Hf O Hf O O O O O Li Li O O O Li Li Dy Dy O Li Li", "tags": "11010011101110000100101101000010011000100000001101111100010111110011101111111111112121212122211211222122222122221212212212121221212111212111122211111111111111", "positions_angstrom": [[0.064, 5.086, 15.898], [5.71, 7.525, 9.65], [6.332, 1.3, 5.272], [2.928, 4.821, 12.374], [5.314, 8.679, 8.479], [4.929, 1.329, 6.125], [4.094, 2.568, 11.239], [8.109, 2.833, 10.276], [4.266, 6.86, 15.148], [9.841, 3.925, 6.999], [7.197, 3.511, 11.401], [2.034, 10.499, 13.364], [1.144, 3.406, 11.429], [1.359, 10.039, 5.518], [8.41, 9.022, 7.466], [3.289, 8.158, 5.699], [5.456, 6.79, 6.495], [9.477, 2.557, 11.064], [3.045, 9.826, 7.711], [9.927, 9.384, 7.037], [4.454, 6.53, 10.076], [8.284, 3.799, 7.46], [1.85, 1.189, 10.616], [0.8, 0.076, 16.628], [10.483, 0.13, 6.164], [6.965, 4.539, 12.616], [7.74, 1.018, 6.046], [6.879, 6.454, 7.19], [4.402, 2.863, 6.206], [0.426, 1.409, 7.034], [10.17, 0.509, 9.871], [3.821, 6.833, 6.478], [3.861, 0.31, 5.435], [3.913, 2.945, 13.84], [10.137, 6.401, 15.081], [8.003, 7.577, 6.861], [0.567, 2.962, 7.425], [3.082, 6.84, 7.956], [0.477, 2.2, 10.46], [7.867, 2.301, 7.033], [8.279, 9.181, 9.058], [9.19, 0.723, 5.292], [6.716, 6.516, 8.809], [3.444, 5.372, 5.851], [4.472, 10.071, 8.485], [1.948, 3.514, 6.851], [1.444, 1.355, 14.039], [4.181, 0.135, 9.996], [2.856, 9.693, 6.081], [7.867, 3.677, 17.946], [7.637, 1.32, 9.786], [3.372, 5.777, 9.13], [6.182, 8.065, 11.078], [8.563, 9.948, 13.212], [8.104, 3.951, 9.052], [0.556, 2.949, 9.043], [3.469, 4.04, 6.801], [2.327, 9.505, 14.631], [7.447, 10.14, 6.828], [5.342, 4.712, 12.435], [4.082, 3.685, 12.427], [3.428, 0.312, 12.503], [1.568, 4.945, 11.45], [0.708, 6.09, 12.149], [3.98, 4.497, 8.306], [5.157, 0.792, 7.659], [2.062, 5.421, 9.963], [8.425, 9.992, 11.575], [3.407, 1.1, 11.063], [7.414, 4.981, 6.765], [8.637, 0.031, 10.044], [7.549, 6.039, 12.644], [7.834, 5.602, 18.422], [10.404, 5.224, 17.551], [7.794, 1.714, 18.562], [1.104, 9.56, 12.428], [7.668, 8.841, 16.353], [7.754, 5.647, 16.411], [9.371, 0.559, 14.035], [0.753, 2.505, 17.157], [8.992, 7.436, 18.812], [9.185, 10.437, 18.653], [2.404, 9.404, 22.72], [5.858, 2.386, 19.115], [2.402, 2.719, 21.194], [6.72, 0.142, 15.784], [5.902, 7.968, 21.2], [7.755, 9.01, 18.336], [4.153, 6.565, 20.714], [5.543, 7.4, 14.281], [9.404, 9.4, 22.724], [7.652, 9.087, 20.907], [2.402, 1.343, 22.667], [9.61, 2.397, 19.178], [3.523, 1.53, 16.505], [4.155, 0.054, 22.292], [3.999, 1.792, 18.536], [7.842, 3.546, 15.894], [2.403, 6.594, 22.669], [0.653, 9.087, 20.904], [0.656, 6.566, 20.713], [6.594, 0.172, 17.903], [0.652, 3.837, 20.901], [5.903, 2.72, 21.194], [7.654, 0.053, 22.293], [2.4, 4.152, 22.721], [7.651, 6.567, 20.714], [5.901, 5.408, 18.508], [4.152, 1.316, 20.71], [7.653, 5.303, 22.293], [0.655, 1.315, 20.708], [9.403, 2.719, 21.194], [1.673, 4.69, 15.853], [5.904, 4.148, 22.723], [8.489, 1.576, 16.417], [4.152, 5.303, 22.295], [7.654, 1.315, 20.71], [3.035, 10.087, 16.424], [0.654, 5.303, 22.292], [9.403, 6.59, 22.667], [0.574, 1.033, 18.52], [4.153, 3.838, 20.906], [2.49, 6.014, 18.603], [9.403, 7.969, 21.198], [2.745, 0.048, 18.442], [4.156, 9.09, 20.903], [9.403, 1.339, 22.663], [4.539, 5.248, 15.439], [2.404, 7.97, 21.197], [4.418, 3.268, 15.701], [0.654, 0.054, 22.29], [2.873, 6.93, 14.33], [4.447, 6.64, 18.467], [3.794, 3.724, 17.604], [5.902, 9.397, 22.728], [5.954, 8.032, 19.037], [9.404, 4.15, 22.721], [2.232, 2.586, 19.153], [0.016, 1.524, 15.419], [6.127, 2.314, 15.954], [1.823, 4.236, 17.865], [5.904, 1.338, 22.661], [7.654, 3.838, 20.904], [5.9, 6.589, 22.669], [9.097, 8.426, 13.487], [4.91, 10.033, 15.773], [2.598, 5.109, 14.251], [0.983, 9.964, 10.622], [7.236, 3.884, 14.052], [9.806, 3.71, 15.319], [7.027, 10.035, 13.816], [5.616, 9.247, 12.759], [7.982, 7.562, 11.553], [0.884, 7.65, 13.616], [7.783, 7.117, 14.721], [4.085, 7.567, 16.673], [0.393, 6.665, 18.736], [5.436, 6.666, 12.336]]}, "structure_after_r2SCAN": {"cell_angstrom": [10.5, 10.5, 28.0], "elements": "Si Si O O O Si O Si Si O O Si O O Si O O O O O O Si O O Si Si Si Si O O O Si O O O O Si O Si O O O O O Si O O O Si O O Si O Si O O Si O O O Si O Si O O O O O Si O Si O Hf O Hf O O O O O O O O O Hf Hf Hf Hf O O O O O O O Hf Hf Hf O O O O O Hf Hf O O O O Hf O Hf O O O Hf O Hf Hf O Hf O O Hf O O O O Hf Hf Hf O Hf O O O O O Hf O Hf O O O O O Li Li O O O Li Li Dy Dy O Li Li", "tags": "11010011101110000100101101000010011000100000001101111100010111110011101111111111112121212122211211222122222122221212212212121221212111212111122211111111111111", "positions_angstrom": [[0.055, 4.542, 15.815], [5.68, 7.503, 9.631], [6.332, 1.3, 5.272], [2.96, 4.83, 12.119], [5.314, 8.679, 8.479], [4.929, 1.329, 6.125], [4.088, 2.41, 11.34], [8.12, 2.789, 10.249], [4.124, 6.472, 15.232], [9.841, 3.925, 6.999], [7.146, 3.319, 11.4], [2.019, 10.12, 13.238], [1.229, 3.254, 11.394], [1.359, 10.039, 5.518], [8.41, 9.022, 7.466], [3.289, 8.158, 5.699], [5.456, 6.79, 6.495], [9.496, 2.56, 11.035], [3.045, 9.826, 7.711], [9.927, 9.384, 7.037], [4.424, 6.505, 10.068], [8.284, 3.799, 7.46], [1.853, 1.054, 10.583], [0.726, -0.481, 16.421], [10.483, 0.13, 6.164], [6.943, 4.421, 12.543], [7.74, 1.018, 6.046], [6.879, 6.454, 7.19], [4.402, 2.863, 6.206], [0.426, 1.409, 7.034], [10.181, 0.495, 9.868], [3.821, 6.833, 6.478], [3.861, 0.31, 5.435], [3.607, 3.093, 13.875], [10.164, 5.87, 14.995], [8.003, 7.577, 6.861], [0.567, 2.962, 7.425], [3.082, 6.84, 7.956], [0.472, 2.088, 10.414], [7.867, 2.301, 7.033], [8.279, 9.181, 9.058], [9.19, 0.723, 5.292], [6.716, 6.516, 8.809], [3.444, 5.372, 5.851], [4.472, 10.071, 8.485], [1.948, 3.514, 6.851], [1.403, 0.945, 13.942], [4.231, 0.084, 10.008], [2.856, 9.693, 6.081], [7.832, 3.131, 17.879], [7.666, 1.266, 9.781], [3.34, 5.762, 9.115], [6.152, 8.061, 11.044], [8.524, 9.541, 13.117], [8.104, 3.951, 9.052], [0.556, 2.949, 9.043], [3.469, 4.04, 6.801], [2.347, 9.056, 14.435], [7.447, 10.14, 6.828], [5.321, 4.535, 12.493], [3.999, 3.634, 12.402], [3.425, 0.066, 12.449], [1.534, 4.825, 11.312], [0.568, 5.846, 12.065], [3.98, 4.497, 8.306], [5.157, 0.792, 7.659], [1.961, 5.398, 9.836], [8.486, 9.81, 11.51], [3.385, 0.972, 11.08], [7.414, 4.981, 6.765], [8.655, -0.02, 10.041], [7.452, 5.926, 12.382], [7.611, 5.03, 18.493], [10.364, 4.654, 17.453], [7.747, 1.097, 18.387], [1.116, 9.204, 12.264], [7.676, 8.311, 16.113], [7.626, 5.226, 16.474], [9.303, 0.125, 13.983], [0.65, 1.921, 17.079], [8.982, 6.847, 18.805], [9.152, 9.779, 18.421], [2.337, 8.588, 22.566], [5.804, 1.674, 18.953], [2.335, 1.903, 21.041], [6.76, -0.374, 15.622], [5.834, 7.152, 21.047], [7.73, 8.345, 18.116], [4.085, 5.749, 20.561], [5.472, 6.806, 14.4], [9.336, 8.584, 22.571], [7.584, 8.271, 20.754], [2.334, 0.527, 22.513], [9.561, 1.699, 19.032], [3.54, 1.037, 16.389], [4.087, -0.762, 22.138], [3.925, 1.162, 18.411], [7.747, 3.184, 15.846], [2.335, 5.778, 22.516], [0.585, 8.271, 20.751], [0.588, 5.75, 20.56], [6.573, -0.479, 17.724], [0.585, 3.021, 20.748], [5.835, 1.904, 21.041], [7.586, -0.763, 22.139], [2.333, 3.336, 22.568], [7.583, 5.751, 20.56], [5.75, 4.589, 18.638], [4.084, 0.5, 20.557], [7.586, 4.487, 22.14], [0.588, 0.499, 20.555], [9.335, 1.903, 21.041], [1.646, 4.057, 15.817], [5.836, 3.332, 22.57], [8.309, 1.1, 16.28], [4.085, 4.487, 22.142], [7.586, 0.499, 20.556], [3.11, 9.434, 16.265], [0.586, 4.487, 22.139], [9.336, 5.774, 22.514], [0.53, 0.336, 18.345], [4.085, 3.022, 20.753], [2.378, 5.454, 18.479], [9.335, 7.153, 21.045], [2.697, -0.559, 18.232], [4.088, 8.274, 20.75], [9.335, 0.523, 22.51], [4.425, 5.045, 16.083], [2.336, 7.154, 21.044], [4.21, 2.867, 15.733], [0.586, -0.762, 22.137], [2.761, 6.376, 14.378], [4.337, 5.816, 18.136], [3.656, 3.176, 17.658], [5.835, 8.581, 22.575], [6.028, 7.156, 18.758], [9.336, 3.334, 22.568], [2.117, 1.867, 19.025], [-0.034, 1.05, 15.316], [6.01, 2.097, 15.659], [1.648, 3.605, 17.883], [5.836, 0.522, 22.508], [7.586, 3.022, 20.751], [5.832, 5.773, 22.516], [9.05, 8.02, 13.356], [4.92, 9.654, 15.519], [2.297, 4.603, 14.1], [0.977, 9.808, 10.507], [7.37, 4.041, 14.048], [9.734, 3.201, 15.248], [6.965, 9.658, 13.619], [5.612, 9.413, 12.275], [7.99, 7.411, 11.446], [0.815, 7.312, 13.575], [7.74, 6.528, 14.616], [3.804, 7.426, 16.61], [0.31, 6.114, 18.575], [5.416, 6.564, 12.37]]}, "notes_on_the_results": {"known_limit": "Where our DFT code holds a lanthanide's 4f shell in the core, it uses pslibrary's PAW files with an added f projector. That projector was set by agreement with VASP, so a repeat in VASP isn't wholly independent. "}, "run_times": ["melt and quench of 2 cells with the learned potential PET-MAD, 64 runs (158 atoms): 2,567 to 4,824 s each on 4 vCPUs (AMD EPYC, Intel Xeon).", "r²SCAN relaxation in our DFT code, 128 runs (158 atoms): 110 to 700 s each on 16 vCPUs (AMD EPYC, Intel Xeon).", "HSE06 single point in our DFT code, 4 runs (158 atoms): 462 to 659 s each on 16 vCPUs (AMD EPYC)."]}